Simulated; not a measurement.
{"formula": "Li2BeSiO4", "space_group": "Pc", "property": "infrared spectrum", "method": {"name": "r²SCAN, from the harmonic vibrations at Γ and the Born charges", "program": "dft", "known_error": "In our tests of r²SCAN on 200 measured infrared and Raman lines of 41 crystals, half of the frequencies were within 1.6% and nine in ten within 7%, soft ones worst, but no intensity was compared with a measurement."}, "notes": ["By symmetry, the optical modes are 22A′ + 23A″, seen in both Raman and infrared spectra.", "Only a few kinds of bond are examined in naming a mode's motion, so it may also stretch others.", "The lines are at their harmonic, transverse frequencies. Stability away from Γ wasn't calculated. Intensities are areas, averaged over directions and for a mole of the formula as it's written. A relative one has the largest as 100. Brackets give the direction of the field that is absorbed. Only the main shares of the kinetic energy are given.", "The remaining notes are on the crystal's structure and ground state.", "The gap in r²SCAN is typically 20 to 30% too narrow, by our tests."], "values": {"infrared_active_lines": 45, "strongest_line_cm-1": 895, "its_intensity_km_per_mol": 663, "total_intensity_km_per_mol": 5331, "highest_polar_longitudinal_frequency_cm-1": 1068, "lines": [{"frequency_cm-1": 208, "symmetry": "A″ (∥ b)", "relative_intensity": 0, "raman_active": true, "kinetic_energy": "O 65%, Si 23%"}, {"frequency_cm-1": 234, "symmetry": "A″ (∥ b)", "relative_intensity": 0, "raman_active": true, "kinetic_energy": "O 72%"}, {"frequency_cm-1": 237, "symmetry": "A′ (⊥ b)", "relative_intensity": 0, "raman_active": true, "kinetic_energy": "O 58%, Si 29%"}, {"frequency_cm-1": 273, "symmetry": "A″ (∥ b)", "relative_intensity": 0, "raman_active": true, "kinetic_energy": "O 71%, Si 21%"}, {"frequency_cm-1": 292, "symmetry": "A′ (⊥ b)", "relative_intensity": 0, "raman_active": true, "kinetic_energy": "O 70%, Li 24%"}, {"frequency_cm-1": 308, "symmetry": "A′ (⊥ b)", "relative_intensity": 0, "raman_active": true, "kinetic_energy": "O 81%"}, {"frequency_cm-1": 312, "symmetry": "A″ (∥ b)", "relative_intensity": 0, "raman_active": true, "kinetic_energy": "O 75%"}, {"frequency_cm-1": 337, "symmetry": "A″ (∥ b)", "relative_intensity": 0, "raman_active": true, "kinetic_energy": "Li 62%, O 31%"}, {"frequency_cm-1": 348, "symmetry": "A″ (∥ b)", "relative_intensity": 0, "raman_active": true, "kinetic_energy": "O 52%, Li 26%, Si 16%"}, {"frequency_cm-1": 371, "symmetry": "A′ (⊥ b)", "relative_intensity": 1, "raman_active": true, "kinetic_energy": "O 65%, Li 31%"}, {"frequency_cm-1": 388, "symmetry": "A″ (∥ b)", "relative_intensity": 3, "raman_active": true, "kinetic_energy": "Li 48%, O 40%"}, {"frequency_cm-1": 390, "symmetry": "A′ (⊥ b)", "relative_intensity": 62, "raman_active": true, "kinetic_energy": "Li 84%"}, {"frequency_cm-1": 400, "symmetry": "A′ (⊥ b)", "relative_intensity": 2, "raman_active": true, "kinetic_energy": "Li 63%, O 23%"}, {"frequency_cm-1": 402, "symmetry": "A″ (∥ b)", "relative_intensity": 20, "raman_active": true, "kinetic_energy": "Li 74%, O 19%"}, {"frequency_cm-1": 412, "symmetry": "A′ (⊥ b)", "relative_intensity": 3, "raman_active": true, "kinetic_energy": "Li 58%, O 32%"}, {"frequency_cm-1": 437, "symmetry": "A″ (∥ b)", "relative_intensity": 4, "raman_active": true, "kinetic_energy": "Li 66%, O 33%"}, {"frequency_cm-1": 441, "symmetry": "A′ (⊥ b)", "relative_intensity": 2, "raman_active": true, "kinetic_energy": "O 55%, Li 43%"}, {"frequency_cm-1": 458, "symmetry": "A″ (∥ b)", "relative_intensity": 0, "raman_active": true, "kinetic_energy": "Li 52%, O 40%"}, {"frequency_cm-1": 463, "symmetry": "A″ (∥ b)", "relative_intensity": 15, "raman_active": true, "kinetic_energy": "O 50%, Li 44%"}, {"frequency_cm-1": 464, "symmetry": "A′ (⊥ b)", "relative_intensity": 36, "raman_active": true, "kinetic_energy": "Li 71%, O 26%"}, {"frequency_cm-1": 484, "symmetry": "A′ (⊥ b)", "relative_intensity": 16, "raman_active": true, "kinetic_energy": "Li 57%, O 35%"}, {"frequency_cm-1": 487, "symmetry": "A′ (⊥ b)", "relative_intensity": 5, "raman_active": true, "kinetic_energy": "Li 65%, O 34%"}, {"frequency_cm-1": 492, "symmetry": "A″ (∥ b)", "relative_intensity": 8, "raman_active": true, "kinetic_energy": "Li 52%, O 46%"}, {"frequency_cm-1": 500, "symmetry": "A′ (⊥ b)", "relative_intensity": 0, "raman_active": true, "kinetic_energy": "O 83%"}, {"frequency_cm-1": 503, "symmetry": "A″ (∥ b)", "relative_intensity": 11, "raman_active": true, "kinetic_energy": "Li 67%, O 32%"}, {"frequency_cm-1": 538, "symmetry": "A′ (⊥ b)", "relative_intensity": 31, "raman_active": true, "kinetic_energy": "O 55%, Si 25%"}, {"frequency_cm-1": 543, "symmetry": "A″ (∥ b)", "relative_intensity": 28, "raman_active": true, "kinetic_energy": "O 57%, Si 20%, Li 19%"}, {"frequency_cm-1": 544, "symmetry": "A′ (⊥ b)", "relative_intensity": 20, "raman_active": true, "kinetic_energy": "O 63%, Li 21%"}, {"frequency_cm-1": 568, "symmetry": "A′ (⊥ b)", "relative_intensity": 11, "raman_active": true, "kinetic_energy": "O 60%"}, {"frequency_cm-1": 582, "symmetry": "A″ (∥ b)", "relative_intensity": 15, "raman_active": true, "kinetic_energy": "O 62%"}, {"frequency_cm-1": 607, "symmetry": "A″ (∥ b)", "relative_intensity": 3, "raman_active": true, "kinetic_energy": "O 62%"}, {"frequency_cm-1": 694, "symmetry": "A′ (⊥ b)", "relative_intensity": 73, "raman_active": true, "kinetic_energy": "Be 77%, O 19%", "motion": "stretches Be–O"}, {"frequency_cm-1": 704, "symmetry": "A″ (∥ b)", "relative_intensity": 28, "raman_active": true, "kinetic_energy": "Be 62%, O 34%", "motion": "stretches Be–O"}, {"frequency_cm-1": 712, "symmetry": "A′ (⊥ b)", "relative_intensity": 28, "raman_active": true, "kinetic_energy": "Be 75%, O 21%", "motion": "stretches Be–O"}, {"frequency_cm-1": 717, "symmetry": "A″ (∥ b)", "relative_intensity": 50, "raman_active": true, "kinetic_energy": "Be 65%, O 29%", "motion": "stretches Be–O"}, {"frequency_cm-1": 732, "symmetry": "A′ (⊥ b)", "relative_intensity": 43, "raman_active": true, "kinetic_energy": "Be 75%, O 19%", "motion": "stretches Be–O"}, {"frequency_cm-1": 762, "symmetry": "A″ (∥ b)", "relative_intensity": 1, "raman_active": true, "kinetic_energy": "Be 66%, O 27%", "motion": "stretches Be–O"}, {"frequency_cm-1": 865, "symmetry": "A′ (⊥ b)", "relative_intensity": 4, "raman_active": true, "kinetic_energy": "O 96%", "motion": "stretches Si–O"}, {"frequency_cm-1": 887, "symmetry": "A″ (∥ b)", "relative_intensity": 3, "raman_active": true, "kinetic_energy": "O 72%", "motion": "stretches Si–O and Be–O"}, {"frequency_cm-1": 895, "symmetry": "A′ (⊥ b)", "relative_intensity": 100, "raman_active": true, "kinetic_energy": "O 61%, Si 38%", "motion": "stretches Si–O"}, {"frequency_cm-1": 906, "symmetry": "A′ (⊥ b)", "relative_intensity": 21, "raman_active": true, "kinetic_energy": "O 57%, Si 42%", "motion": "stretches Si–O"}, {"frequency_cm-1": 917, "symmetry": "A″ (∥ b)", "relative_intensity": 52, "raman_active": true, "kinetic_energy": "O 55%, Si 43%", "motion": "stretches Si–O"}, {"frequency_cm-1": 919, "symmetry": "A′ (⊥ b)", "relative_intensity": 77, "raman_active": true, "kinetic_energy": "O 62%, Si 37%", "motion": "stretches Si–O"}, {"frequency_cm-1": 942, "symmetry": "A″ (∥ b)", "relative_intensity": 17, "raman_active": true, "kinetic_energy": "O 62%, Si 28%", "motion": "stretches Si–O"}, {"frequency_cm-1": 983, "symmetry": "A″ (∥ b)", "relative_intensity": 12, "raman_active": true, "kinetic_energy": "O 59%, Si 39%", "motion": "stretches Si–O"}]}, "structure": {"cell": {"a": 4.691, "b": 4.933, "c": 7.675, "beta": 127.68}, "sites": [["Li", "2a", 0, 0.1649, 0], ["Li", "2a", 0.2525, 0.3243, 0.7523], ["Be", "2a", 0.5118, 0.1792, 0.5012], ["Si", "2a", 0.7609, 0.3209, 0.2501], ["O", "2a", 0.1371, 0.3006, 0.2805], ["O", "2a", 0.4536, 0.1423, 0.0341], ["O", "2a", 0.6398, 0.361, 0.7197], ["O", "2a", 0.8272, 0.1995, 0.4697]], "relaxed_in": "r²SCAN", "starting_structure": "a calculated one from the Materials Project"}, "ground_state": {"method": "r²SCAN", "program": "dft", "energy_above_hull_meV_per_atom": 0, "magnetic_order": "none"}, "notes_on_the_results": {"notes": ["The Born charges, as means over directions and each element's atoms, are 1.03 for Li, 1.89 for Be, 3.00 for Si and −1.74 for O. A line's dipole needn't follow from the mean Born charges, since their principal values run from −2.34 to −1.33 for O."]}, "run_times": {"this_property": ["r²SCAN DFPT Γ-point phonons, permittivity and Born charges with their ground state (16 atoms, 72 k-points, further k-points of its own for the field's response): 86 s on 4 vCPUs (AMD EPYC)."]}}